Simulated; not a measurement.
{"formula": "OsSe2Cl12", "space_group": "Fdd2", "property": "magnetic ordering temperature, exchange couplings and magnons", "method": {"name": "r²SCAN+rVV10 fit to collinear orders' energies, with a classical Monte Carlo", "program": "The DFT code and UppASD 6.0.2", "known_error": "On insulators in our tests, it came within a quarter of the measured ordering temperature for 8 of 17, and was mostly too high."}, "notes": ["These values belong to the calculated collinear order, which may well not be the real one, and another order would have others.", "The couplings are from the energies of collinear orders, with the relaxed crystal held. 10 runs were made, in cells of up to 60 atoms. The k-meshes have 16 to 32 points.", "The model leaves out anisotropy, which can hold a collinear order against a small gain.", "The Curie–Weiss temperature is much rougher than an ordering temperature, and can have the wrong sign where couplings compete.", "A coupling's neighbours are the number of such pairs that an atom of its first site has, on average.", "With the same couplings, quantum spins S would have mean-field and Curie–Weiss temperatures (S + 1)/S times as large as these classical ones.", "The values leave out spin–orbit coupling.", "The remaining notes are on the crystal's structure and ground state.", "Only estimates put some other structures of this formula higher, so one may still be lower. They rest on stored DFT results in the DFT code's r²SCAN+D3, shifted by a fit to the scale of the DFT code's r²SCAN+rVV10. Only the shift depends on structures that a learned potential relaxed.", "Without a U, the gap in r²SCAN+rVV10 of a compound with moments on an open d shell can be several times too narrow.", "The magnetic orders were compared without spin–orbit coupling, which is strong on Os, and can change which is lowest.", "r²SCAN+rVV10 can choose the wrong magnetic order, or give one to a crystal that really has none."], "caution": "Some of these results are doubtful; see the notes after them.", "structure": {"cell": {"a": 11.459, "b": 12.458, "c": 21.065}, "sites": [["Os", "8a", 0, 0, 0], ["Se", "16b", 0.0085, 0.2212, 0.5829], ["Cl", "16b", 0.1165, 0.165, 0.5038], ["Cl", "16b", 0.1177, 0.4257, 0.5791], ["Cl", "16b", 0.1174, 0.1542, 0.0001], ["Cl", "16b", 0.1177, 0.42, 0.4238], ["Cl", "16b", 0.1231, 0.1606, 0.6591], ["Cl", "16b", 0.1214, 0.4063, 0.0792]], "relaxed_in": "r²SCAN+rVV10", "starting_structure": "a calculated one from the Materials Project"}, "values": {"neel_temperature_K": null, "mean_field_temperature_K": null, "curie_weiss_temperature_K": -6.4, "model_keeps_the_order": false, "magnon_bandwidth_meV": null, "mean_spins_with_what_they_induce_μB": {"Os": 2.0}, "chief_couplings": [{"pair": "Os–Os", "distance_Å": 6.76, "neighbours": 4, "spins": "opposed", "J_meV": -0.27}, {"pair": "Os–Os", "distance_Å": 8.46, "neighbours": 2, "spins": "parallel", "J_meV": -0.28}]}, "ground_state": {"method": "r²SCAN+rVV10", "program": "dft", "energy_above_hull_meV_per_atom": 0, "magnetic_order": "antiferromagnetic"}, "notes_on_the_results": {"notes": ["They are fitted to E = −Σ J e·e over pairs of unit vectors, so a positive J favours parallel spins. There are 3 couplings, out to 8.5 Å, which take in those of longer bonds. Of the couplings, 1 is too small to tell from none, and taken as none. The fit misses the energies by 0.05 meV per spin, where those energies span 1.2 meV per spin. So large a misfit could hide weak couplings that matter, so the results are rough.", "All of one atom's couplings add up to: Os +0.51 meV. In such a sum each counts as positive where it favours this order. In the model, parallel spins lie 1.1 meV per spin above this order, with the structure held.", "Cooled in UppASD, the model ends in a spiral or canted state, 0.15 meV per spin below this order. That gain is 37.4% of the cooled state's energy. In that state the Os–Os pairs at 6.76 Å that are opposed in this order have a mean cosine of −0.43, and the Os–Os pairs at 8.46 Å that are parallel in this order have a mean cosine of −0.62.", "In a classical Monte Carlo (UppASD) the cooled state orders at 0.69 K, against 3.2 K in mean field. Since that state isn't the collinear order that was calculated, neither of its temperatures is given as a value."]}, "run_times": {"this_property": ["r²SCAN+rVV10 single point, 10 runs (spin-polarised): from 27 s (30 atoms, 32 k-points) to 3.3 min (60 atoms, 18 k-points) on 16 vCPUs (Intel Xeon), summing to 16 min.", "UppASD, classical Heisenberg Monte Carlo temperature scan with the model's ground state (2 spins and 6 couplings per cell, supercells of some thousands of spins): 18 s on 16 vCPUs (Intel Xeon).", "Together these used 4.3 vCPU-hours."]}}